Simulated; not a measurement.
{"title": "First ligand exchange, on hydroxylated monoclinic ZrO₂(001), with 7.5 bridging OH per nm²: AlMe₂(OiPr) monomer binds at O–H and loses Me as CH₄", "sort": "first ligand exchange", "process": "Steps of this sort occur in a precursor's half-cycle of atomic layer deposition. These molecules and this surface are one of many combinations that were calculated for comparison, and need not be a working process.", "equation": "O–H* + AlMe₂(OiPr) → O–AlMe(OiPr)* + CH₄", "notation": "A star marks what is bound to the surface. Me is methyl and OiPr is isopropoxo. AlMe₂(OiPr) arrives as a monomer. Such compounds can form dimers or chains, and the energies leave out what it takes to part those.", "surface": "hydroxylated monoclinic ZrO₂(001), with 7.5 bridging OH per nm²", "molecules": ["AlMe₂(OiPr), isopropoxodimethylaluminium (DMAI)", "CH₄, methane"], "series": [{"series": "on several surfaces: AlMe₂(OiPr) monomer binds at X–H and loses Me as CH₄", "what_changes": "the surface", "here": "hydroxylated monoclinic ZrO₂(001), with 7.5 bridging OH per nm²"}, {"series": "on hydroxylated monoclinic ZrO₂(001), with 7.5 bridging OH per nm²: a precursor of Al binds at O–H and loses Me as CH₄", "what_changes": "the rest of the precursor", "here": "AlMe₂(OiPr) monomer"}, {"series": "on hydroxylated monoclinic ZrO₂(001), with 7.5 bridging OH per nm²: AlMe₂(OiPr) monomer loses one Me after another, the first as it arrives from the gas", "what_changes": "the number of ligands already lost", "here": 0}], "method": {"slab": "The slab was cut from the bulk crystal, with 4 trilayers, of which the lowest is held. Water was split on it, at places that were sought with the learned potential PET-MAD and ranked in r²SCAN+rVV10. Its back has the same ending, which is held too. The cell has r²SCAN+rVV10's own lattice constants. For this record DFT relaxed all but the 36 held atoms of the slab's 120 (Zr₃₂H₁₆O₇₂), in a periodic cell of 10.26 by 10.46 Å at 90° (1.07 nm²) that is 27.5 Å high.", "dft": "Plane-wave PAW DFT in our DFT code, with a cutoff of 540 eV (around which the plane waves fade out), the Γ point alone, Gaussian smearing of 0.01 eV and a dipole correction. Each gas is one molecule in a box, at the same cutoff. Structures were converged on r²SCAN+rVV10's own forces, to 0.03 eV/Å unless a doubt says otherwise, by our optimiser, in which a learned potential only chooses the next point. Each energy is then a single point with a search for lower electronic states, magnetic ones included. The values in HSE06-D3(BJ), rev-vdW-DF2, RPBE and ωB97M-V are such single points on r²SCAN+rVV10's structures, and not those methods' own minima or saddles. RPBE has no dispersion term, so can put a state that dispersion binds, as it does a large adsorbed molecule, far too high.", "search": "Paths were searched with the potential PET-MAD (PET-MAD-S 1.6, learned from r²SCAN without spin), with D3(BJ) added. From 28 choices of reacting atoms it relaxed 224 poses with the bonds half made, tried to climb from 35 of them to saddles, and drove the bonds from 20 other starts, and found 45 paths, repeats included. The choices were of these sorts: at an OH bonded to two Zr, with that group's own hydrogen; at an OH bonded to two Zr, with the proton of a neighbour, an OH bonded to two Zr; at an O atom bonded to two Zr, with the proton of a neighbour, an OH bonded to two Zr; at an OH bonded to two Zr, with that group's own hydrogen, from a start that also touches an OH bonded to two Zr; at an OH bonded to two Zr, with that group's own hydrogen, from a start that also touches an O atom bonded to two Zr. A second learned potential made 192 further searches for saddles and relaxed 200 poses of the adsorbed gas. 9 of the lowest paths were then tried in DFT. The record gives one that runs downhill from the gas if there is one, and otherwise the lowest, preferring those without side reactions. Each saddle has a negative curvature in DFT, and was followed down on both sides. A lower path, or another reaction altogether, may exist. Any barrier between the gas and the path's start wasn't searched for in DFT.", "zero_point_terms": "They are harmonic, from the vibrations of 16 atoms at and around the reacting bonds, with all the others held. Each is for r²SCAN+rVV10's own states, and needn't suit a method whose value is between others. None is given for a value whose free molecule isn't wholly among those atoms.", "warnings": "The optimiser's points go through the program's interface for dynamics, which can warn of a trajectory's energy whenever the search jumps to an unrelated structure. A real change of electronic state at a given structure shows against its single point, and is then listed as a doubt."}, "known_errors": ["This sort of step missed our check against measurements. Against 4 measured apparent activation energies, of silanes with silica's OH and of water with Al–CH₃, with zero-point terms added, r²SCAN+rVV10 was off by 0.27 eV on average (31% of their mean size), and too low in 2. On the same structures the error was 0.26 eV (30%) in HSE06-D3(BJ), 0.28 eV (33%) in rev-vdW-DF2, 0.48 eV (56%) in RPBE. Of 5 differences over 0.3 eV between those cases, r²SCAN+rVV10 had the right sign in 3, and was off by 0.45 eV (55%) on average. One reference was measured in supercritical CO₂, and one is our slope through two measured rates. No barrier of a metal precursor, or on a nitride, was checked. As a rough test of energies, one molecule's ligand exchanges in r²SCAN+rVV10 released this share of a whole cycle's measured heat, which includes the film's condensation: 72% for Al₂O₃.", "In 97 random steps of this kind, searched with one potential, a second search with twice the tries found a path more than 0.1 eV lower, or one with no barrier, in 16, where barriers averaged 0.9 eV. Three slower ones hadn't ended, and neither search can find a mechanism that wasn't among its routes.", "On our structures, mostly of non-metals, VASP's single points repeated 133 of r²SCAN+rVV10's barriers to 0.008 eV on average (1% of their mean size), and 159 reaction energies to 0.012 eV (1%). A finer k-mesh moved such values by under 0.01 eV on average (under 1%), and by 0.17 eV at most.", "Energies are electronic ones, extrapolated to no smearing, with no zero-point, thermal or entropy terms and no spin–orbit coupling. They hold for this slab and coverage, and the slab's size wasn't varied for this case."], "reacting_bonds": {"site_and_mechanism": "at an O atom bonded to two Zr, with the proton of a neighbour, an OH bonded to two Zr", "bonds_to_form": ["H120–C126", "Al121–O106"], "bonds_to_break": ["O116–H120", "Al121–C126"]}, "outcome": "One saddle was found on the path.", "values": [{"quantity": "barrier", "definition": "The energy of the saddle less that of the path's start.", "eV": {"r²SCAN+rVV10": 0.72, "HSE06-D3(BJ)": 0.8, "rev-vdW-DF2": 0.64, "RPBE": 0.6, "ωB97M-V": 0.91}, "agreement": "The slab's 4 methods with dispersion span 0.27 eV, or 38% of r²SCAN+rVV10's value.", "zero_point_term_to_add_eV": {"r²SCAN+rVV10": -0.09}}, {"quantity": "saddle's energy from the gas", "definition": "The energy of the saddle less that of the reactants apart. It's negative where the saddle lies below the gas's level.", "eV": {"r²SCAN+rVV10": -2.0, "HSE06-D3(BJ)": -2.05, "rev-vdW-DF2": -1.67, "RPBE": -0.04, "ωB97M-V": -1.89}, "agreement": "The slab's 4 methods with dispersion agree on the sign, and span 0.38 eV, or 19% of r²SCAN+rVV10's value. RPBE, without dispersion, has the same sign as r²SCAN+rVV10."}, {"quantity": "reverse barrier", "definition": "The energy of the saddle less that of the path's end.", "eV": {"r²SCAN+rVV10": 0.91, "HSE06-D3(BJ)": 1.0, "rev-vdW-DF2": 0.96, "RPBE": 1.31, "ωB97M-V": 1.0}, "agreement": "The slab's 4 methods with dispersion span 0.09 eV, or 10% of r²SCAN+rVV10's value.", "zero_point_term_to_add_eV": {"r²SCAN+rVV10": -0.09}}, {"quantity": "adsorption energy", "definition": "The energy of the path's start less that of the reactants apart. It's negative where the gas binds, before it reacts. Only places near the reacting sites were searched.", "eV": {"r²SCAN+rVV10": -2.73, "HSE06-D3(BJ)": -2.84, "rev-vdW-DF2": -2.32, "RPBE": -0.64, "ωB97M-V": -2.8}, "agreement": "The slab's 4 methods with dispersion agree on the sign, and span 0.52 eV, or 19% of r²SCAN+rVV10's value. RPBE, without dispersion, has the same sign as r²SCAN+rVV10."}, {"quantity": "reaction energy", "definition": "The energy of the products apart less that of the reactants apart. It's negative where the step releases energy. The surface after was relaxed from this path's end, and may not be in its lowest form.", "eV": {"r²SCAN+rVV10": -2.73, "HSE06-D3(BJ)": -2.83, "rev-vdW-DF2": -2.47, "RPBE": -1.44, "ωB97M-V": -2.69}, "agreement": "The slab's 4 methods with dispersion agree on the sign, and span 0.36 eV, or 13% of r²SCAN+rVV10's value. RPBE, without dispersion, has the same sign as r²SCAN+rVV10."}, {"quantity": "reaction energy to the lowest product found", "definition": "The same equation's energy, to the lowest product of a separate search over sites and conformers, which a learned potential proposed and DFT relaxed. No path to that product was calculated. This case's series take this value. Its route or site, before it relaxed: at an OH bonded to two Zr, with that group's own hydrogen. In it O103 is bonded to Al121, Zr94 and Zr99; Al121 is bonded to O103, O105, O133, C122 and O114.", "eV": {"r²SCAN+rVV10": -4.22, "HSE06-D3(BJ)": -4.27, "rev-vdW-DF2": -3.82, "RPBE": -2.55, "ωB97M-V": -4.28}, "agreement": "The slab's 4 methods with dispersion agree on the sign, and span 0.46 eV, or 11% of r²SCAN+rVV10's value. RPBE, without dispersion, has the same sign as r²SCAN+rVV10."}, {"quantity": "reaction energy before anything leaves", "definition": "The energy of the path's end less that of the reactants apart.", "eV": {"r²SCAN+rVV10": -2.91, "HSE06-D3(BJ)": -3.05, "rev-vdW-DF2": -2.63, "RPBE": -1.35, "ωB97M-V": -2.89}, "agreement": "The slab's 4 methods with dispersion agree on the sign, and span 0.42 eV, or 14% of r²SCAN+rVV10's value. RPBE, without dispersion, has the same sign as r²SCAN+rVV10."}, {"quantity": "desorption energy of what leaves", "definition": "The energy of the products apart less that of the path's end. It includes the surface's relaxation afterwards, and no barrier to it was searched for.", "eV": {"r²SCAN+rVV10": 0.18, "HSE06-D3(BJ)": 0.22, "rev-vdW-DF2": 0.16, "RPBE": -0.08, "ωB97M-V": 0.19}, "agreement": "The slab's 4 methods with dispersion agree on the sign, and span 0.06 eV, or 33% of r²SCAN+rVV10's value. RPBE, without dispersion, has the opposite sign to r²SCAN+rVV10.", "zero_point_term_to_add_eV": {"r²SCAN+rVV10": -0.03}}], "rate_constants": {"about": "log₁₀ of rates in s⁻¹ over one saddle at one site, by harmonic transition-state theory. Each takes its method's energies, and r²SCAN+rVV10's quantum vibrations of the atoms that the zero-point terms cover, with those under 50 cm⁻¹ raised to that. The spread is that of the methods with dispersion. It isn't the whole error, since tunnelling, other paths, anharmonic motion and the other atoms' entropy are left out. None is given where a barrier is too low for the theory, or from a molecule that the method binds by under 3kT. They haven't been checked against measurements, and aren't rates of growth or etching.", "tables": [{"of": "From the path's start over the saddle. The molecule can desorb instead, so this doesn't rank gases by how readily they react.", "rates": [{"celsius": 100, "log10_per_second": {"r²SCAN+rVV10": 4.1, "HSE06-D3(BJ)": 3.1, "rev-vdW-DF2": 5.1, "RPBE": 5.7, "ωB97M-V": 1.5}, "spread_in_decades": 3.6}, {"celsius": 200, "log10_per_second": {"r²SCAN+rVV10": 5.9, "HSE06-D3(BJ)": 5.1, "rev-vdW-DF2": 6.7, "RPBE": 7.2, "ωB97M-V": 3.9}, "spread_in_decades": 2.8}, {"celsius": 300, "log10_per_second": {"r²SCAN+rVV10": 7.1, "HSE06-D3(BJ)": 6.4, "rev-vdW-DF2": 7.8, "RPBE": 8.2, "ωB97M-V": 5.4}, "spread_in_decades": 2.4}, {"celsius": 400, "log10_per_second": {"r²SCAN+rVV10": 7.9, "HSE06-D3(BJ)": 7.4, "rev-vdW-DF2": 8.5, "RPBE": 8.8, "ωB97M-V": 6.5}, "spread_in_decades": 2.0}]}, {"of": "Backwards from the path's end over the saddle. The molecule can desorb instead, so this doesn't rank gases by how readily they react.", "rates": [{"celsius": 100, "log10_per_second": {"r²SCAN+rVV10": -0.2, "HSE06-D3(BJ)": -1.5, "rev-vdW-DF2": -0.9, "RPBE": null, "ωB97M-V": -1.5}, "spread_in_decades": 1.3}, {"celsius": 200, "log10_per_second": {"r²SCAN+rVV10": 2.0, "HSE06-D3(BJ)": 1.0, "rev-vdW-DF2": 1.5, "RPBE": null, "ωB97M-V": 1.1}, "spread_in_decades": 1.0}, {"celsius": 300, "log10_per_second": {"r²SCAN+rVV10": 3.5, "HSE06-D3(BJ)": 2.7, "rev-vdW-DF2": null, "RPBE": null, "ωB97M-V": 2.7}}, {"celsius": 400, "log10_per_second": {"r²SCAN+rVV10": null, "HSE06-D3(BJ)": 3.8, "rev-vdW-DF2": null, "RPBE": null, "ωB97M-V": null}}]}]}, "states": {"about": "All of these are r²SCAN+rVV10's, unless a key names another method. An atom's number is its place in the cell, and a bonded neighbour is any atom within about 1.3 times the sum of the covalent radii, which at a saddle can be a mere contact. Energies count from the surface before the step, with any arriving gas far away. An imaginary wavenumber is from DFT's curvature along a direction that the optimiser's model gave, so its size is a lower limit. Stiff vibrations are the harmonic ones above 1300 cm⁻¹, of the atoms around the reacting bonds alone. A slab's gap and edges are those of the whole thin slab at its k-points, surface states and underside included, so they aren't the material's own. Where a molecule has no bound empty level, its LUMO is a state of its box. The dipole is the whole cell's, and is positive where its positive end is on top.", "in_order": [{"state": "the surface before the step", "is": "a minimum", "lengths_Å": {"O116–H120": 0.96}, "stiff_vibrations_per_cm": [3842], "bonded_neighbours_Å": {"O106": "Zr100 1.96, Zr96 2.02", "O116": "H120 0.96, Zr99 2.16, Zr96 2.22", "H120": "O116 0.96"}, "bader_charges_e": {"O106": -1.25, "O116": -1.28, "H120": 0.6}, "gap_eV": {"r²SCAN+rVV10": 4.4, "HSE06-D3(BJ)": 5.53}, "band_edges_from_the_vacuum_eV": {"r²SCAN+rVV10": {"highest_filled": -7.09, "lowest_empty": -2.69}, "HSE06-D3(BJ)": {"highest_filled": -7.85, "lowest_empty": -2.32}}, "dipole_e_Å": -0.02}, {"state": "the arriving gas", "is": "a molecule of AlC₅H₁₃O", "lengths_Å": {"Al121–C126": 1.95}, "bonded_neighbours_Å": {"Al121": "O133 1.70, C122 1.94, C126 1.95", "C126": "H127 1.09, H129 1.09, H128 1.09, Al121 1.95"}, "bader_charges_e": {"Al121": 2.4, "C126": -0.75}, "homo_lumo_gap_eV": {"r²SCAN+rVV10": 5.97, "HSE06-D3(BJ)": 6.39}}, {"state": "the path's start", "is": "a minimum", "energy_eV": -2.73, "lengths_Å": {"H120–C126": 2.04, "Al121–O106": 1.82, "O116–H120": 0.97, "Al121–C126": 1.99}, "bonded_neighbours_Å": {"O106": "Al121 1.82, Zr96 2.12, Zr100 2.15", "O116": "H120 0.97, Zr99 2.14, Zr96 2.15", "H120": "O116 0.97", "Al121": "O106 1.82, O133 1.83, C122 1.98, C126 1.99", "C126": "H129 1.10, H128 1.10, H127 1.10, Al121 1.99"}, "bader_charges_e": {"O106": -1.47, "O116": -1.29, "H120": 0.6, "Al121": 2.47, "C126": -0.72, "sum over the atoms from the gas": 0.1}, "gap_eV": {"r²SCAN+rVV10": 3.62, "HSE06-D3(BJ)": 4.6}, "dipole_e_Å": 0.07, "other_bonds_since_the_reactants": "Zr100–O133 formed"}, {"state": "the saddle", "is": "a saddle", "energy_eV": -2.0, "lengths_Å": {"H120–C126": 1.28, "Al121–O106": 1.76, "O116–H120": 1.37, "Al121–C126": 2.16}, "angles_deg": {"O116–H120–C126": 165, "Al121–C126–H120": 69, "C126–Al121–O106": 115}, "imaginary_wavenumber_per_cm": 765, "bonded_neighbours_Å": {"O106": "Al121 1.76, Zr100 2.14, Zr96 2.15", "O116": "Zr96 2.06, Zr99 2.06", "H120": "C126 1.28", "Al121": "O106 1.76, O133 1.77, C122 1.95, C126 2.16", "C126": "H127 1.09, H128 1.09, H129 1.09, H120 1.28, Al121 2.16"}, "bader_charges_e": {"O106": -1.48, "O116": -1.27, "H120": 0.39, "Al121": 2.49, "C126": -0.58}, "gap_eV": {"r²SCAN+rVV10": 4.21, "HSE06-D3(BJ)": 5.3}, "dipole_e_Å": 0.39, "other_bonds_since_the_reactants": "Zr100–O133 formed"}, {"state": "the path's end", "is": "a minimum", "energy_eV": -2.91, "lengths_Å": {"H120–C126": 1.09, "Al121–O106": 1.78, "O116–H120": 2.47, "Al121–C126": 4.43}, "bonded_neighbours_Å": {"O106": "Al121 1.78, Zr100 2.13, Zr96 2.17", "O116": "Zr96 1.99, Zr99 2.00", "H120": "C126 1.09", "Al121": "O133 1.78, O106 1.78, O115 1.85, C122 1.93", "C126": "H129 1.09, H127 1.09, H120 1.09, H128 1.09"}, "bader_charges_e": {"O106": -1.46, "O116": -1.24, "H120": 0.04, "Al121": 2.5, "C126": -0.01}, "gap_eV": {"r²SCAN+rVV10": 4.19, "HSE06-D3(BJ)": 5.28}, "dipole_e_Å": 0.26, "other_bonds_since_the_reactants": "Zr100–O133 and O115–Al121 formed"}, {"state": "the surface after the step", "is": "a minimum", "lengths_Å": {"Al121–O106": 1.78}, "stiff_vibrations_per_cm": [1446, 1448, 3015, 3084, 3096], "bonded_neighbours_Å": {"O106": "Al121 1.78, Zr100 2.13, Zr96 2.16", "O116": "Zr96 1.99, Zr99 2.00", "Al121": "O133 1.78, O106 1.78, O115 1.85, C122 1.93"}, "bader_charges_e": {"O106": -1.46, "O116": -1.24, "Al121": 2.5}, "gap_eV": {"r²SCAN+rVV10": 4.19, "HSE06-D3(BJ)": 5.28}, "band_edges_from_the_vacuum_eV": {"r²SCAN+rVV10": {"highest_filled": -6.4, "lowest_empty": -2.21}, "HSE06-D3(BJ)": {"highest_filled": -7.11, "lowest_empty": -1.84}}, "dipole_e_Å": 0.28, "other_bonds_since_the_reactants": "Zr100–O133 and O115–Al121 formed"}, {"state": "the leaving gas", "is": "a molecule of CH₄", "lengths_Å": {"H120–C126": 1.09}, "bonded_neighbours_Å": {"H120": "C126 1.09", "C126": "H120 1.09, H128 1.09, H127 1.09, H129 1.09"}, "bader_charges_e": {"H120": -0.01, "C126": 0.02}, "homo_lumo_gap_eV": {"r²SCAN+rVV10": 9.74, "HSE06-D3(BJ)": 10.18}}]}, "structures": {"about": "Positions in Å of the reacting groups and the atoms that hold them, with the vacuum along +z. The slab is periodic in its plane, so two bonded atoms may be printed a cell apart. The minima and saddles are r²SCAN+rVV10's.", "the path's start": "Zr96 6.80 2.81 15.56; Zr99 8.94 5.45 15.82; Zr100 8.97 0.24 15.99; O106 7.31 1.25 16.89; O115 8.12 -1.46 16.97; O116 8.18 3.77 16.90; H120 8.08 3.68 17.86; Al121 7.73 1.20 18.66; C122 6.65 -0.16 19.61; H123 6.99 -0.28 20.64; H124 6.55 -1.17 19.19; H125 5.62 0.22 19.69; C126 7.58 2.90 19.67; H127 6.68 3.48 19.43; H128 8.42 3.60 19.67; H129 7.46 2.62 20.72; C130 10.29 -1.19 19.42; C131 10.47 0.26 19.03; C132 10.52 1.18 20.24; O133 9.41 0.70 18.15; H134 11.11 -1.52 20.05; H135 10.27 -1.83 18.53; H136 9.35 -1.33 19.97; H137 11.41 0.38 18.49; H138 10.64 2.22 19.94; H139 9.61 1.09 20.84; H140 11.37 0.90 20.87", "the saddle": "Zr96 6.83 2.86 15.55; Zr99 8.91 5.39 15.86; Zr100 8.97 0.25 15.96; O106 7.33 1.27 16.90; O115 8.03 -1.35 17.11; O116 8.08 3.80 16.88; H120 7.99 3.41 18.18; Al121 7.86 1.38 18.58; C122 6.78 0.41 19.88; H123 7.18 0.44 20.90; H124 6.70 -0.64 19.59; H125 5.76 0.81 19.93; C126 7.78 3.36 19.44; H127 6.71 3.42 19.69; H128 8.18 4.37 19.50; H129 8.29 2.82 20.24; C130 10.34 -0.98 19.51; C131 10.57 0.45 19.04; C132 10.68 1.42 20.21; O133 9.51 0.88 18.16; H134 11.13 -1.27 20.20; H135 10.38 -1.67 18.66; H136 9.38 -1.07 20.01; H137 11.50 0.51 18.48; H138 10.78 2.44 19.86; H139 9.80 1.35 20.87; H140 11.55 1.17 20.81", "the path's end": "Zr96 6.85 2.85 15.58; Zr99 8.87 5.36 15.91; Zr100 9.06 0.29 15.90; O106 7.30 1.11 16.79; O115 7.91 -1.24 17.41; O116 7.98 3.84 16.88; H120 6.98 3.92 19.14; Al121 7.70 0.35 18.35; C122 6.64 0.42 19.96; H123 6.81 1.34 20.53; H124 6.84 -0.42 20.63; H125 5.57 0.39 19.72; C126 6.17 4.25 19.78; H127 5.28 3.65 19.60; H128 5.95 5.30 19.57; H129 6.46 4.16 20.83; C130 10.49 -0.14 20.07; C131 10.49 0.98 19.04; C132 10.38 2.36 19.65; O133 9.40 0.80 18.12; H134 11.34 -0.03 20.75; H135 10.57 -1.11 19.59; H136 9.57 -0.11 20.67; H137 11.42 0.93 18.45; H138 10.33 3.11 18.86; H139 9.47 2.44 20.26; H140 11.24 2.57 20.28"}, "run_times": ["search for the step's paths with the learned potential PET-MAD and D3(BJ) (140 atoms): 5,958 s on 16 vCPUs (AMD EPYC).", "first guesses at the step's saddles with the learned potential PET-MAD and D3(BJ) (140 atoms): 642 s on 16 vCPUs (AMD EPYC).", "searches for saddles and their ends with a learned potential, and not DFT, 3 runs (140 atoms): 41 to 292 s each on one shared H100.", "turning groups about their bonds, with no energies: 5 s on 4 vCPUs (AMD EPYC).", "relaxations with a learned potential, and not DFT, 2 runs (135 to 140 atoms): 45 to 74 s each on one shared H100.", "checks of the proposed structures with the learned potential PET-MAD and D3(BJ), 2 runs (140 atoms): 73 to 546 s each on 8 vCPUs (AMD EPYC).", "r²SCAN+rVV10 relaxation in our DFT code, with the learned potential PET-MAD choosing the steps, 10 runs (120 to 140 atoms): 49 to 210 s each on 16 vCPUs (AMD EPYC, Intel Xeon).", "r²SCAN+rVV10 single point in our DFT code, with a search for lower electronic states, 13 runs (120 to 140 atoms): 73 to 289 s each on 16 vCPUs (AMD EPYC, Intel Xeon).", "r²SCAN+rVV10 relaxation of a molecule in our DFT code, with the learned potential PET-MAD choosing the steps, 3 runs (5 to 20 atoms): 15 to 46 s each on 8 vCPUs (AMD EPYC).", "r²SCAN+rVV10 single point of a molecule in our DFT code, with a search for lower electronic states, 3 runs (5 to 20 atoms): 15 to 36 s each on 8 vCPUs (AMD EPYC, Intel Xeon).", "r²SCAN+rVV10 search for saddles and their ends in our DFT code, with the learned potential PET-MAD choosing the steps (140 atoms): 2,065 s on 16 vCPUs (AMD EPYC).", "search for the lowest product with the learned potential PET-MAD and D3(BJ) (140 atoms): 824 s on 16 vCPUs (AMD EPYC).", "rev-vdW-DF2 single point in our DFT code, with a search for lower electronic states, 2 runs (120 to 135 atoms): 86 to 91 s each on 16 vCPUs (Intel Xeon).", "RPBE single point in our DFT code, with a search for lower electronic states, 2 runs (120 to 135 atoms): 74 to 152 s each on 16 vCPUs (Intel Xeon).", "HSE06-D3(BJ) single point in our DFT code, with a search for lower electronic states (135 atoms): 534 s on 16 vCPUs (Intel Xeon 6975P-C).", "ωB97M-V single point in our DFT code, with a search for lower electronic states (135 atoms): 2,472 s on 16 vCPUs (Intel Xeon).", "rev-vdW-DF2 single point of a molecule in our DFT code, with a search for lower electronic states, 2 runs (5 to 20 atoms): 22 to 29 s each on 8 vCPUs (AMD EPYC).", "RPBE single point of a molecule in our DFT code, with a search for lower electronic states, 2 runs (5 to 20 atoms): 17 to 18 s each on 8 vCPUs (AMD EPYC).", "HSE06-D3(BJ) single point of a molecule in our DFT code, with a search for lower electronic states (20 atoms): 15 s on one H200.", "ωB97M-V single point of a molecule in our DFT code, with a search for lower electronic states (20 atoms): 18 s on one H200.", "HSE06-D3(BJ) single point of a molecule in our DFT code, with a search for lower electronic states (5 atoms): 22 s on 8 vCPUs (AMD EPYC).", "ωB97M-V single point of a molecule in our DFT code, with a search for lower electronic states (5 atoms): 50 s on 8 vCPUs (AMD EPYC).", "HSE06-D3(BJ) single point in our DFT code, with a search for lower electronic states (120 atoms): 13 s on one H200.", "ωB97M-V single point in our DFT code, with a search for lower electronic states (120 atoms): 42 s on one H200.", "rev-vdW-DF2 single points on 4 structures in our DFT code, with a search for lower electronic states (140 atoms): 420 s on 16 vCPUs (Intel Xeon).", "RPBE single points on 4 structures in our DFT code, with a search for lower electronic states (140 atoms): 127 s on 16 vCPUs (AMD EPYC).", "HSE06-D3(BJ) single points on 4 structures in our DFT code, with a search for lower electronic states (140 atoms): 65 s on one H100.", "ωB97M-V single points on 4 structures in our DFT code, with a search for lower electronic states (140 atoms): 5,362 s on 16 vCPUs (AMD EPYC).", "r²SCAN+rVV10 force constants by finite differences in our DFT code, 5 runs (120 to 140 atoms): 409 to 2,667 s each on 16 vCPUs (AMD EPYC, Intel Xeon).", "r²SCAN+rVV10 force constants by finite differences in our DFT code, 2 runs (5 to 20 atoms): 101 to 292 s each on 8 vCPUs (AMD EPYC)."]}